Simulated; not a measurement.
{"formula": "UCuAsN", "space_group": "P4/nmm", "property": "orbital make-up of the electronic states", "method": {"name": "r²SCAN, with Löwdin's projections of the states", "program": "our DFT code", "known_error": "In our tests on 61 crystals, our DFT code and VASP agreed within 0.05 eV on a centre and 1 point on a share nine times in ten, but another choice of orbitals often changes a share by 10 to 60% of itself, and typically moves a centre by 0.1 eV, or by 0.3 for an early metal's d and 0.7 for a metal's p."}, "notes": ["Our DFT code projects the states on free atoms' orbitals, made orthogonal by Löwdin's method, and our own script averages over energy, so counts and shares are approximate.", "A shell's centre is the mean energy of the middle 80% of its filled states, over all its element's atoms, and its marks are the means around their 10% and 90% points. Its count includes its share of the bonds, so a formally empty shell has one too.", "What a shell has below the lowest energy that is counted, as in the 2s bands of N, O and F, is left out, so its count can be short.", "Energies are from the Fermi level, and states are counted down to −12 eV, or −17 for As 4s. A shell may have gaps between its marks, so its centre is a mean and needn't be a level. Weight in a distant band can pull a mark far out, and the centre too.", "In reality the 5f states of U are much changed by spin–orbit coupling and by correlation, which are left out, so their figures are only a rough guide.", "Densities of states are of both spins, and are converged to about 5%, except beside narrow peaks and in dips. Those at the Fermi level are averaged over about 0.1 eV, so beside a steep edge they take in its tail.", "The rest of the states lies in shells that aren't named, such as most elements' outer s, or in no orbital, as between the atoms. Most metals' empty p shells aren't projected on, so their neighbours' counts and shares take in part of that weight.", "The d shell of U is wide enough to take in part of the neighbours' states, so its weight in the filled states and at the Fermi level can be too high.", "The remaining notes are on the crystal's structure and ground state.", "A partly filled 5f shell has several states in r²SCAN, and a calculation can end in one that is up to 0.1 eV per atom above the lowest, with another gap and another ranking of the magnetic orders. In our tests, r²SCAN's volumes for metals with moments on uranium ran from 4% too small to 7% too large. In our tests against measurement, r²SCAN bound U₂N₃ too strongly, by 0.12 to 0.15 eV per atom, though it had UN's formation energy right.", "DFT can miss strong correlation in the 5f bands of uranium, so the real states at the Fermi level may be quite different.", "r²SCAN can give a metal moments that are too large, or that the real one lacks, and can choose the wrong order."], "caution": "The crystal's structure or ground state is in some doubt; see the notes after the results.", "structure": {"origin_choice": 2, "cell": {"a": 3.83, "c": 8.381}, "sites": [["U", "2c", 0.25, 0.25, 0.3576], ["Cu", "2a", 0.75, 0.25, 0], ["As", "2c", 0.25, 0.25, 0.8184], ["N", "2b", 0.75, 0.25, 0.5]], "relaxed_in": "r²SCAN", "starting_structure": "a calculated one from the Alexandria database"}, "values": {"filled_shells": {"U 6d": {"electrons_per_atom": 2.0, "centre_eV": -4.4, "lower_mark_eV": -7.9, "upper_mark_eV": -1.4}, "U 5f": {"electrons_per_atom": 2.8, "centre_eV": -1.6, "lower_mark_eV": -4.2, "upper_mark_eV": -0.2}, "Cu 3d": {"electrons_per_atom": 9.7, "centre_eV": -3.29, "lower_mark_eV": -4.6, "upper_mark_eV": -1.9}, "As 4s": {"electrons_per_atom": 1.5, "centre_eV": -11.46, "lower_mark_eV": -12.3, "upper_mark_eV": -7.0}, "As 4p": {"electrons_per_atom": 3.8, "centre_eV": -3.46, "lower_mark_eV": -5.9, "upper_mark_eV": -0.9}, "N 2p": {"electrons_per_atom": 3.6, "centre_eV": -4.04, "lower_mark_eV": -5.5, "upper_mark_eV": -2.6}}, "states_at_the_fermi_level_per_eV_per_atom": 0.39, "mean_states_per_eV_per_atom_in_ranges_from_the_fermi_level": {"−1.5 to 0 eV": 0.6, "−0.3 to 0 eV": 0.41, "0 to 0.3 eV": 0.77, "0 to 1.5 eV": 1.38}, "shares_at_the_fermi_level_percent": {"U 5f": 80, "As 4p": 8, "U 6d": 4, "Cu 3d": 4, "N 2p": 1, "As 4s": 1, "the rest": 2}, "states_at_the_fermi_level_per_eV_per_atom_of_its_element": {"U 6d": 0.07, "U 5f": 1.27, "Cu 3d": 0.055, "As 4s": 0.011, "As 4p": 0.13, "N 2p": 0.014}}, "ground_state": {"method": "r²SCAN", "program": "our DFT code", "energy_above_hull_meV_per_atom": 0, "magnetic_order": "ferromagnetic"}, "notes_on_the_results": {"notes": ["Within 1.5 eV of the Fermi level the density of states, per eV and atom and averaged over about 0.1 eV, is highest (2.20) at +1.35 eV. Within 1.5 eV of the Fermi level it is lowest (0.35) at −0.05 eV.", "The remaining notes are on the crystal's structure and ground state.", "The ground state's moments on uranium are the spins alone, without the orbital moments that spin–orbit coupling brings. The real moments on uranium, and their order, may be quite different, and in many such metals they vanish."]}, "run_times": {"this_property": ["Our DFT code, r²SCAN single point with density of states (8 atoms, 405 k-points, 2,312-point k-mesh for the density of states, spin-polarised): 40 s on 16 vCPUs (Intel Xeon)."]}}